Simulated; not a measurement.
{"formula": "La3NSe3", "space_group": "C2/m", "property": "lattice thermal conductivity", "of": {"temperature_K": 300}, "method": {"name": "harmonic phonons by finite displacements in r²SCAN+rVV10", "program": "Our DFT code for the forces and phonopy 4.13 for the interpolation, with our own scripts for the force constants and sums", "known_error": "In our tests of r²SCAN, 11 of 136 crystals with a measured structure had an imaginary mode, and in 7 crystals whose lowest mode was at 20i to 73i cm⁻¹, VASP's lay within 9 cm⁻¹ of it."}, "notes": ["Wavevectors q are in the reciprocal axes of the conventional cell. After ≡ comes the shortest equivalent one.", "The remaining notes are on the crystal's structure and ground state.", "The gap in r²SCAN+rVV10 is typically 20 to 30% too narrow, by our tests."], "caution": "Some of these results are doubtful; see the notes after them.", "structure": {"cell": {"a": 8.325, "b": 12.501, "c": 7.45, "beta": 100.78}, "sites": [["La", "4i", 0.1043, 0, 0.3189], ["La", "8j", 0.1936, 0.3507, 0.2241], ["N", "4i", 0.179, 0, 0.6478], ["Se", "4g", 0, 0.1651, 0], ["Se", "4h", 0, 0.2426, 0.5], ["Se", "4i", 0.3933, 0, 0.1544]], "relaxed_in": "r²SCAN+rVV10", "starting_structure": "a calculated one from the Alexandria database"}, "values": {"conductivity_W_per_m_K": null}, "ground_state": {"method": "r²SCAN+rVV10", "program": "our DFT code", "energy_above_hull_meV_per_atom": 65, "magnetic_order": "none"}, "notes_on_the_results": {"notes": ["No conductivity was calculated, since the Boltzmann equation needs every phonon to be real.", "There are imaginary modes at 3 of the 6 wavevectors that were calculated. The lowest calculated mode is 43i cm⁻¹ at the zone-boundary point q = (1, 0, 0) ≡ (0, 1, 0). It has 50% of its kinetic energy on La and 49% on Se. Se moves furthest. So the crystal would distort at 0 K, unless zero-point motion prevents it. Heat can make such a structure stable, which harmonic phonons can't show.", "The remaining notes are on the crystal's structure and ground state.", "The crystal lies 65 meV per atom above another structure of this formula, one built by analogy with a form of Pr₃NSe₃, in space group Pnma."]}, "run_times": {"this_property": ["Our DFT code, r²SCAN+rVV10 single point (14 atoms, 64 k-points): 41 s on 4 vCPUs (Intel Xeon).", "Our DFT code, r²SCAN+rVV10 single point, 105 runs: from 11 s (14 atoms, 64 k-points) to 87 s (28 atoms, 32 k-points) on 16 vCPUs, summing to 74 min.", "Our DFT code, r²SCAN DFPT permittivity and Born charges with their ground state (14 atoms, 48 k-points, further k-points of its own for the field's response): 43 s on 16 vCPUs (Intel Xeon).", "phonopy, phonon spectrum and thermal properties from given force constants (14 atoms): 7 s on 4 vCPUs (Intel Xeon).", "phonopy, phonon density of states from given force constants (14 atoms): 3 s on 4 vCPUs (AMD EPYC).", "Together these used 20 vCPU-hours."]}}